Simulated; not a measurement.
{"formula": "La2RhIr4Ge3", "space_group": "P-4m2", "property": "electric field gradients and quadrupole couplings", "method": {"name": "r²SCAN", "program": "dft", "known_error": "These runs use's own PAW data, which differ from the ground state's."}, "notes": ["The gradients are for atoms at rest. Vzz is the tensor's principal value of largest size. A coupling is the size of eQVzz/h, for the isotope's tabulated quadrupole moment Q (Stone, IAEA, INDC(NDS)-0833, 2021). A site's number counts its element's sites in the structure's order.", "Spin–orbit coupling is left out, which can move the gradients at and beside Ir. In our tests it moved some heavy elements' by next to nothing, and Bi's in Bi₂Se₃ by over half."], "caution": "Some of these results are doubtful; see the notes after them.", "values": {"sites": {"La": {"Vzz_1e21_V_per_m2": 3.32, "asymmetry": 0.88, "isotope": "139La", "quadrupole_coupling_size_MHz": 16.6, "highest_NQR_line_MHz": 3.25}, "Rh": {"Vzz_1e21_V_per_m2": 2.6, "asymmetry": 0.0}, "Ir1": {"Vzz_1e21_V_per_m2": 8.88, "asymmetry": 0.0, "Vzz_axis": "along c", "isotope": "191Ir", "quadrupole_coupling_size_MHz": 175, "highest_NQR_line_MHz": 87.6}, "Ir2": {"Vzz_1e21_V_per_m2": 7.58, "asymmetry": 0.0, "Vzz_axis": "along c", "isotope": "191Ir", "quadrupole_coupling_size_MHz": 150, "highest_NQR_line_MHz": 74.8}, "Ir3": {"Vzz_1e21_V_per_m2": -11.6, "asymmetry": 0.94, "Vzz_axis": "along c (towards a neighbouring Ge)", "isotope": "191Ir", "quadrupole_coupling_size_MHz": 229, "highest_NQR_line_MHz": 130}, "Ge1": {"Vzz_1e21_V_per_m2": -5.02, "asymmetry": 0.0, "isotope": "73Ge", "quadrupole_coupling_size_MHz": 23.8, "highest_NQR_line_MHz": 3.97}, "Ge2": {"Vzz_1e21_V_per_m2": -5.29, "asymmetry": 0.03, "isotope": "73Ge", "quadrupole_coupling_size_MHz": 25.1, "highest_NQR_line_MHz": 4.18}}}, "structure": {"cell": {"a": 4.246, "c": 10.362}, "sites": [["La", "2g", 0, 0.5, 0.2498], ["Rh", "1a", 0, 0, 0], ["Ir", "1c", 0.5, 0.5, 0.5], ["Ir", "1d", 0, 0, 0.5], ["Ir", "2g", 0, 0.5, 0.8663], ["Ge", "1b", 0.5, 0.5, 0], ["Ge", "2g", 0, 0.5, 0.6283]], "relaxed_in": "r²SCAN", "starting_structure": "a calculated one from the Alexandria database"}, "ground_state": {"method": "r²SCAN", "program": "dft", "energy_above_hull_meV_per_atom": 69, "magnetic_order": "none"}, "notes_on_the_results": {"notes": ["By Löwdin's projections in the DFT code, Ir1's d orbitals hold 8.07 electrons, and dxy + dx²−y² − (dxz + dyz)/2 − dz² is −0.17, with z along the axis of Vzz; Ir2's d orbitals hold 8.08 electrons, and dxy + dx²−y² − (dxz + dyz)/2 − dz² is −0.19, with z along the axis of Vzz; Ir3's d orbitals hold 8.05 electrons, and dxy + dx²−y² − (dxz + dyz)/2 − dz² is +0.03, with z along the axis of Vzz. These counts move charge from anions to cations, so they compare only between sites with like neighbours, and to about 0.03 electron. A positive imbalance makes Vzz more positive, but uneven p orbitals, which aren't counted, often outweigh it.", "The gradient at Ir1, Ir2 and Ir3 is less sure than the known error says.", "At La, Rh, Ge1 and Ge2, a coarser mesh of k-points may change the gradient by up to a quarter, or by 0.04 × 10²¹ V/m² where it is small.", "Where the asymmetry is near 1, Vzz's sign and axis say little."]}, "run_times": {"this_property": ["r²SCAN single point with electric field gradients (10 atoms, 2,250 k-points): 6.7 min on 4 vCPUs (Intel Xeon).", "r²SCAN single point with electric field gradients on a coarser k-mesh as a check (10 atoms, 968 k-points): 59 s on 4 vCPUs (Intel Xeon).", "r²SCAN single point (10 atoms, 486 k-points): 50 s on 4 vCPUs (AMD EPYC).", "Together these used 34 vCPU-minutes."]}}